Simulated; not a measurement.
{"material": "β-Al₀.₇₅In₀.₅Ga₀.₇₅O₃/β-Al₀.₂₅Ga₁.₇₅O₃ on β-Al₀.₂₅Ga₁.₇₅O₃(010)", "family": "junctions of β-Ga₂O₃'s alloys", "design": {"substrate": "beta-Al0.25Ga1.75O3", "face": "010", "first": "beta-Al0.75In0.5Ga0.75O3", "second": "beta-Al0.25Ga1.75O3"}, "junction": "β-Al₀.₇₅In₀.₅Ga₀.₇₅O₃/β-Al₀.₂₅Ga₁.₇₅O₃ on β-Al₀.₂₅Ga₁.₇₅O₃(010)", "structure": "β-gallia", "substrate": "β-Al₀.₂₅Ga₁.₇₅O₃", "face": "(010)", "method": {"program": "dft", "version": "0.2.0 for most permittivities and relaxations of superlattices", "settings": "PAW at 520 eV. Each layer is relaxed in r²SCAN as a strained bulk crystal. Its band edges are those of a dielectric-dependent hybrid, which is PBE0 with its share of exact exchange set once to the inverse of the layer's electronic permittivity in r²SCAN. r²SCAN adds the shifts from a finer k-mesh and from spin–orbit coupling. The potentials at the atoms of an r²SCAN superlattice line up the two layers, whose middles are held while the interfaces relax, and the barriers are the mean of its two interfaces'."}, "check_against_measurements": {"summary": "The barrier for electrons was compared with 10 measured junctions of β-(Al,Ga)₂O₃ on β-Ga₂O₃ (Bhuiyan et al., 2020, 2021 and 2023; Wakabayashi et al., 2018), each a valence offset from photoemission plus measured gaps, with up to 52% Al, which was rounded to eighths. Its mean error was 0.07 eV in a value and 0.12 eV in a change between two junctions, but nine of the ten come from one laboratory and are uncertain by 0.15 to 0.2 eV, and four are on (100), which isn't offered here since its calculated value depends by up to 0.2 eV on where the alloy's cell is cut. The barrier for holes, on which the type of alignment rests, failed its check, and the face's effect, alloys with In or more Al, other substrates and the gaps are unchecked.", "properties": {"barrier for electrons": {"bar": "met", "least_change_taken_as_resolved": "0.2 eV"}}, "failed": {"barrier for holes": "an error in a change of 0.133 eV, against a bar of 0.06 and 0.125 for predicting no change"}}, "warnings": "An alloy is one small ordered cell, the interfaces are undoped, and the atoms don't vibrate. Whether a layer could be grown, or would relax its strain, separate or take another structure, is untested.", "definitions": "The barrier for electrons is the second layer's conduction edge less the first's, and that for holes is the first's valence edge less the second's. Of the four methods, the last is the result, and the only one that the check against measurements speaks of. The substrate only sets the lattice in the plane. Strain is positive under tension, against a lattice that in an alloy is interpolated linearly between calculated ones.", "barriers_from_the_first_layer_into_the_second_eV": {"r²SCAN": {"electrons": 0.274, "holes": 0.111}, "HSE06": {"electrons": 0.337, "holes": 0.12}, "dielectric-dependent hybrid": {"electrons": 0.308, "holes": 0.051}, "that hybrid with spin–orbit coupling": {"electrons": 0.308, "holes": 0.05}}, "calculated_alignment": "between straddling and staggered, as one barrier is under 0.1 eV", "layers": [{"material": "β-Al₀.₇₅In₀.₅Ga₀.₇₅O₃", "is_an_ordered_model_of_an_alloy": true, "strains_along_the_cell_vectors_in_the_plane_percent": [-0.99, -2.02], "principal_strains_in_the_plane_percent": [-2.65, -0.73], "strain_along_the_growth_percent": 1.37, "mean_bonds_A": {"In–O": 2.125, "Al–O": 1.967, "Al–O in tetrahedra": 1.793, "Ga–O in tetrahedra": 1.832}, "electronic_permittivity_r2scan": 3.52, "share_of_exact_exchange": 0.284, "orbitals_of_the_edges_r2scan": {"valence": {"O 2p": 0.988, "Ga 3d": 0.006}, "conduction": {"O 2s": 0.274, "O 2p": 0.113, "In 5s": 0.211, "In 5p": 0.018, "Al 3s": 0.09, "Al 3p": 0.006, "Ga 4s": 0.276, "Ga 4p": 0.012}}, "gap_eV": {"r²SCAN": 2.826, "HSE06": 3.893, "dielectric-dependent hybrid": 4.95, "that hybrid with spin–orbit coupling": 4.952}, "structure_before_relaxing_A": {"symbols": ["O", "O", "O", "O", "O", "O", "O", "O", "O", "O", "O", "O", "In", "In", "Al", "Al", "Al", "Ga", "Ga", "Ga"], "cell": [[5.785, 0.0, 0.0], [-2.9179, 11.843862, 0.0], [0.0, 0.0, 3.11582]], "positions": [[0.154896, 1.954237, 0.0], [2.752158, 2.048988, 0.0], [0.039466, 5.874555, 0.0], [2.827633, 5.969306, 0.0], [0.114941, 9.794874, 0.0], [2.712203, 9.889625, 0.0], [4.286583, 0.047375, 1.55791], [1.573892, 3.872943, 1.55791], [4.171153, 3.967694, 1.55791], [-1.304054, 7.876168, 1.55791], [1.293208, 7.970919, 1.55791], [-1.419484, 11.796486, 1.55791], [2.976424, 4.026913, 0.0], [-0.109324, 7.816949, 0.0], [1.349626, 1.895018, 1.55791], [1.517474, 9.948844, 1.55791], [4.336464, 1.065948, 0.0], [-1.469364, 10.777914, 0.0], [-0.010414, 4.855983, 1.55791], [2.877514, 6.987878, 1.55791]]}, "structure_after_relaxing_A": {"symbols": ["O", "O", "O", "O", "O", "O", "O", "O", "O", "O", "O", "O", "In", "In", "Al", "Al", "Al", "Ga", "Ga", "Ga"], "cell": [[5.785, 0.0, 0.0], [-2.9179, 11.843862, 0.0], [0.0, 0.0, 3.126383]], "positions": [[0.143989, 1.761443, 0.0], [2.715573, 1.814345, 0.0], [0.07597, 5.748991, 0.0], [2.820641, 6.089855, -0.0], [0.204861, 10.014529, -0.0], [2.662192, 10.055566, -0.0], [4.322047, 0.115215, 1.563192], [1.463205, 3.647096, 1.563192], [4.279476, 3.832485, 1.563192], [-1.407659, 8.035448, 1.563192], [1.401775, 8.182485, 1.563192], [-1.45242, 11.78648, 1.563192], [2.934573, 3.94813, 0.0], [-0.05632, 7.874935, -0.0], [1.270073, 1.735952, 1.563192], [1.559775, 10.130296, 1.563192], [4.32113, 0.985784, 0.0], [-1.464793, 10.834255, -0.0], [0.012615, 4.767704, 1.563192], [2.864292, 7.077626, 1.563192]]}}, {"material": "β-Al₀.₂₅Ga₁.₇₅O₃", "is_an_ordered_model_of_an_alloy": true, "strains_along_the_cell_vectors_in_the_plane_percent": [0.0, 0.0], "principal_strains_in_the_plane_percent": [0.0, 0.0], "strain_along_the_growth_percent": -0.18, "mean_bonds_A": {"Al–O": 1.942, "Ga–O": 1.993, "Ga–O in tetrahedra": 1.843}, "electronic_permittivity_r2scan": 3.66, "share_of_exact_exchange": 0.273, "orbitals_of_the_edges_r2scan": {"valence": {"O 2p": 0.985, "Ga 4p": 0.005, "Ga 3d": 0.006}, "conduction": {"O 2s": 0.314, "O 2p": 0.026, "Al 3s": 0.039, "Ga 4s": 0.607, "Ga 4p": 0.013}}, "gap_eV": {"r²SCAN": 3.211, "HSE06": 4.351, "dielectric-dependent hybrid": 5.309, "that hybrid with spin–orbit coupling": 5.31}, "structure_before_relaxing_A": {"symbols": ["O", "O", "O", "O", "O", "O", "O", "O", "O", "O", "O", "O", "Al", "Ga", "Ga", "Ga", "Ga", "Ga", "Ga", "Ga"], "cell": [[5.785, 0.0, 0.0], [-2.9179, 11.843862, 0.0], [0.0, 0.0, 3.023]], "positions": [[0.154896, 1.954237, 0.0], [2.752158, 2.048988, 0.0], [0.039466, 5.874555, 0.0], [2.827633, 5.969306, 0.0], [0.114941, 9.794874, 0.0], [2.712203, 9.889625, 0.0], [4.286583, 0.047375, 1.5115], [1.573892, 3.872943, 1.5115], [4.171153, 3.967694, 1.5115], [-1.304054, 7.876168, 1.5115], [1.293208, 7.970919, 1.5115], [-1.419484, 11.796486, 1.5115], [2.976424, 4.026913, 0.0], [-0.109324, 7.816949, 0.0], [1.349626, 1.895018, 1.5115], [1.517474, 9.948844, 1.5115], [4.336464, 1.065948, 0.0], [-1.469364, 10.777914, 0.0], [-0.010414, 4.855983, 1.5115], [2.877514, 6.987878, 1.5115]]}, "structure_after_relaxing_A": {"symbols": ["O", "O", "O", "O", "O", "O", "O", "O", "O", "O", "O", "O", "Al", "Ga", "Ga", "Ga", "Ga", "Ga", "Ga", "Ga"], "cell": [[5.785, 0.0, 0.0], [-2.9179, 11.843862, 0.0], [0.0, 0.0, 3.017484]], "positions": [[0.157082, 1.990999, 0.0], [2.77587, 2.116999, 0.0], [0.026928, 5.853687, 0.0], [2.831387, 5.894978, 0.0], [0.114387, 9.785463, 0.0], [2.722528, 9.902598, 0.0], [4.29579, 0.057468, 1.508742], [1.608932, 3.893944, 1.508742], [4.114843, 3.992403, 1.508742], [-1.323788, 7.848258, 1.508742], [1.297678, 7.954128, 1.508742], [-1.413045, 11.827394, 1.508742], [2.962351, 4.040322, 0.0], [-0.109235, 7.778723, 0.0], [1.374997, 1.91109, 1.508742], [1.513877, 9.958215, 1.508742], [4.33982, 1.100389, 0.0], [-1.459147, 10.781283, 0.0], [-0.02691, 4.808947, 1.508742], [2.86665, 6.941329, 1.508742]]}}], "superlattice": {"thicknesses_A": {"β-Al₀.₂₅Ga₁.₇₅O₃": 10.6, "β-Al₀.₇₅In₀.₅Ga₀.₇₅O₃": 10.9}, "atoms_held": [2, 5, 9, 12, 16, 19, 22, 25, 29, 32, 36, 39, 44, 47, 50, 53, 58, 61, 64, 67, 71, 74, 78, 81, 85, 88, 93, 96, 100, 103, 107, 110, 113, 116, 121, 124, 127, 130, 135, 138], "structure_before_relaxing_A": {"symbols": ["O", "O", "O", "O", "O", "O", "O", "O", "O", "O", "O", "O", "O", "O", "O", "O", "O", "O", "O", "O", "O", "O", "O", "O", "O", "O", "O", "O", "O", "O", "O", "O", "O", "O", "O", "O", "O", "O", "O", "O", "O", "O", "Al", "Al", "Al", "Al", "Ga", "Ga", "Ga", "Ga", "Ga", "Ga", "Ga", "Ga", "Ga", "Ga", "Ga", "Ga", "Ga", "Ga", "Ga", "Ga", "Ga", "Ga", "Ga", "Ga", "Ga", "Ga", "Ga", "Ga", "O", "O", "O", "O", "O", "O", "O", "O", "O", "O", "O", "O", "O", "O", "O", "O", "O", "O", "O", "O", "O", "O", "O", "O", "O", "O", "O", "O", "O", "O", "O", "O", "O", "O", "O", "O", "O", "O", "O", "O", "O", "O", "In", "In", "In", "In", "In", "In", "In", "Al", "Al", "Al", "Al", "Al", "Al", "Al", "Al", "Al", "Al", "Ga", "Ga", "Ga", "Ga", "Ga", "Ga", "Ga", "Ga", "Ga", "Ga", "Ga"], "cell": [[5.785, 0.0, 0.0], [-2.9179, 11.843862, 0.0], [0.0, 0.0, 21.503534]], "positions": [[0.157082, 1.990999, 0.0], [0.157082, 1.990999, 3.017484], [0.157082, 1.990999, 6.034968], [0.157082, 1.990999, 9.052452], [2.77587, 2.116999, 3.017484], [2.77587, 2.116999, 6.034968], [2.77587, 2.116999, 9.052452], [0.026928, 5.853687, 0.0], [0.026928, 5.853687, 3.017484], [0.026928, 5.853687, 6.034968], [0.026928, 5.853687, 9.052452], [2.831387, 5.894978, 3.017484], [2.831387, 5.894978, 6.034968], [2.831387, 5.894978, 9.052452], [0.114387, 9.785463, 0.0], [0.114387, 9.785463, 3.017484], [0.114387, 9.785463, 6.034968], [0.114387, 9.785463, 9.052452], [2.722528, 9.902598, 3.017484], [2.722528, 9.902598, 6.034968], [2.722528, 9.902598, 9.052452], [4.29579, 0.057468, 1.508742], [4.29579, 0.057468, 4.526226], [4.29579, 0.057468, 7.54371], [1.608932, 3.893944, 1.508742], [1.608932, 3.893944, 4.526226], [1.608932, 3.893944, 7.54371], [1.608932, 3.893944, 10.561194], [4.114843, 3.992403, 1.508742], [4.114843, 3.992403, 4.526226], [4.114843, 3.992403, 7.54371], [-1.323788, 7.848258, 1.508742], [-1.323788, 7.848258, 4.526226], [-1.323788, 7.848258, 7.54371], [-1.323788, 7.848258, 10.561194], [1.297678, 7.954128, 1.508742], [1.297678, 7.954128, 4.526226], [1.297678, 7.954128, 7.54371], [-1.413045, 11.827394, 1.508742], [-1.413045, 11.827394, 4.526226], [-1.413045, 11.827394, 7.54371], [-1.413045, 11.827394, 10.561194], [2.962351, 4.040322, 0.0], [2.962351, 4.040322, 3.017484], [2.962351, 4.040322, 6.034968], [2.962351, 4.040322, 9.052452], [-0.109235, 7.778723, 3.017484], [-0.109235, 7.778723, 6.034968], [-0.109235, 7.778723, 9.052452], [1.374997, 1.91109, 1.508742], [1.374997, 1.91109, 4.526226], [1.374997, 1.91109, 7.54371], [1.513877, 9.958215, 1.508742], [1.513877, 9.958215, 4.526226], [1.513877, 9.958215, 7.54371], [1.513877, 9.958215, 10.561194], [4.33982, 1.100389, 0.0], [4.33982, 1.100389, 3.017484], [4.33982, 1.100389, 6.034968], [4.33982, 1.100389, 9.052452], [-1.459147, 10.781283, 3.017484], [-1.459147, 10.781283, 6.034968], [-1.459147, 10.781283, 9.052452], [-0.02691, 4.808947, 1.508742], [-0.02691, 4.808947, 4.526226], [-0.02691, 4.808947, 7.54371], [2.86665, 6.941329, 1.508742], [2.86665, 6.941329, 4.526226], [2.86665, 6.941329, 7.54371], [2.86665, 6.941329, 10.561194], [0.143989, 1.761443, 12.124385], [0.143989, 1.761443, 15.250768], [0.143989, 1.761443, 18.377151], [2.715573, 1.814345, 12.124385], [2.715573, 1.814345, 15.250768], [2.715573, 1.814345, 18.377151], [2.715573, 1.814345, -0.0], [0.07597, 5.748991, 12.124385], [0.07597, 5.748991, 15.250768], [0.07597, 5.748991, 18.377151], [2.820641, 6.089855, 12.124385], [2.820641, 6.089855, 15.250768], [2.820641, 6.089855, 18.377151], [2.820641, 6.089855, -0.0], [0.204861, 10.014529, 12.124385], [0.204861, 10.014529, 15.250768], [0.204861, 10.014529, 18.377151], [2.662192, 10.055566, 12.124385], [2.662192, 10.055566, 15.250768], [2.662192, 10.055566, 18.377151], [2.662192, 10.055566, -0.0], [4.322047, 0.115215, 10.561194], [4.322047, 0.115215, 13.687577], [4.322047, 0.115215, 16.81396], [4.322047, 0.115215, 19.940343], [1.463205, 3.647096, 13.687577], [1.463205, 3.647096, 16.81396], [1.463205, 3.647096, 19.940343], [4.279476, 3.832485, 10.561194], [4.279476, 3.832485, 13.687577], [4.279476, 3.832485, 16.81396], [4.279476, 3.832485, 19.940343], [-1.407659, 8.035448, 13.687577], [-1.407659, 8.035448, 16.81396], [-1.407659, 8.035448, 19.940343], [1.401775, 8.182485, 10.561194], [1.401775, 8.182485, 13.687577], [1.401775, 8.182485, 16.81396], [1.401775, 8.182485, 19.940343], [-1.45242, 11.78648, 13.687577], [-1.45242, 11.78648, 16.81396], [-1.45242, 11.78648, 19.940343], [2.934573, 3.94813, 12.124385], [2.934573, 3.94813, 15.250768], [2.934573, 3.94813, 18.377151], [-0.05632, 7.874935, 12.124385], [-0.05632, 7.874935, 15.250768], [-0.05632, 7.874935, 18.377151], [-0.05632, 7.874935, -0.0], [1.270073, 1.735952, 10.561194], [1.270073, 1.735952, 13.687577], [1.270073, 1.735952, 16.81396], [1.270073, 1.735952, 19.940343], [1.559775, 10.130296, 13.687577], [1.559775, 10.130296, 16.81396], [1.559775, 10.130296, 19.940343], [4.32113, 0.985784, 12.124385], [4.32113, 0.985784, 15.250768], [4.32113, 0.985784, 18.377151], [-1.464793, 10.834255, 12.124385], [-1.464793, 10.834255, 15.250768], [-1.464793, 10.834255, 18.377151], [-1.464793, 10.834255, -0.0], [0.012615, 4.767704, 10.561194], [0.012615, 4.767704, 13.687577], [0.012615, 4.767704, 16.81396], [0.012615, 4.767704, 19.940343], [2.864292, 7.077626, 13.687577], [2.864292, 7.077626, 16.81396], [2.864292, 7.077626, 19.940343]]}, "structure_after_relaxing_A": {"symbols": ["O", "O", "O", "O", "O", "O", "O", "O", "O", "O", "O", "O", "O", "O", "O", "O", "O", "O", "O", "O", "O", "O", "O", "O", "O", "O", "O", "O", "O", "O", "O", "O", "O", "O", "O", "O", "O", "O", "O", "O", "O", "O", "Al", "Al", "Al", "Al", "Ga", "Ga", "Ga", "Ga", "Ga", "Ga", "Ga", "Ga", "Ga", "Ga", "Ga", "Ga", "Ga", "Ga", "Ga", "Ga", "Ga", "Ga", "Ga", "Ga", "Ga", "Ga", "Ga", "Ga", "O", "O", "O", "O", "O", "O", "O", "O", "O", "O", "O", "O", "O", "O", "O", "O", "O", "O", "O", "O", "O", "O", "O", "O", "O", "O", "O", "O", "O", "O", "O", "O", "O", "O", "O", "O", "O", "O", "O", "O", "O", "O", "In", "In", "In", "In", "In", "In", "In", "Al", "Al", "Al", "Al", "Al", "Al", "Al", "Al", "Al", "Al", "Ga", "Ga", "Ga", "Ga", "Ga", "Ga", "Ga", "Ga", "Ga", "Ga", "Ga"], "cell": [[5.785, 0.0, 0.0], [-2.9179, 11.843862, 0.0], [0.0, 0.0, 21.503534]], "positions": [[0.191926, 1.88888, -0.115242], [0.160827, 1.990075, 2.993002], [0.157082, 1.990999, 6.034968], [0.205041, 1.897042, 9.133474], [2.769871, 2.102973, 3.018693], [2.77587, 2.116999, 6.034968], [2.757686, 2.065138, 9.078631], [0.047035, 5.745766, -0.026448], [0.021828, 5.843548, 2.999103], [0.026928, 5.853687, 6.034968], [0.050498, 5.888272, 9.051597], [2.803782, 5.860124, 3.032543], [2.831387, 5.894978, 6.034968], [2.811763, 5.866938, 9.061707], [0.181237, 9.958218, -0.103934], [0.124651, 9.796522, 3.006236], [0.114387, 9.785463, 6.034968], [0.128248, 9.826456, 9.054186], [2.716638, 9.94834, 3.008743], [2.722528, 9.902598, 6.034968], [2.718375, 9.959364, 9.080124], [4.310696, 0.093425, 1.468742], [4.29579, 0.057468, 4.526226], [4.305977, 0.080286, 7.563602], [1.59804, 3.852404, 1.48873], [1.608932, 3.893944, 4.526226], [1.599366, 3.879399, 7.545625], [1.543218, 3.756008, 10.465739], [4.089232, 3.968811, 1.53003], [4.114843, 3.992403, 4.526226], [4.119186, 3.987456, 7.514355], [-1.410961, 7.879247, 1.641868], [-1.323788, 7.848258, 4.526226], [-1.331326, 7.846826, 7.522862], [-1.365859, 7.922349, 10.428756], [1.350386, 7.999544, 1.581137], [1.297678, 7.954128, 4.526226], [1.307329, 7.967244, 7.536942], [-1.413577, 11.808916, 1.493614], [-1.413045, 11.827394, 4.526226], [-1.407133, 11.816149, 7.540765], [-1.41844, 11.830149, 10.589327], [2.930857, 3.971341, 0.044882], [2.952887, 4.008137, 3.040138], [2.962351, 4.040322, 6.034968], [2.944604, 3.983523, 8.98281], [-0.100029, 7.792373, 3.051375], [-0.109235, 7.778723, 6.034968], [-0.089891, 7.831682, 8.998149], [1.356431, 1.86667, 1.454657], [1.374997, 1.91109, 4.526226], [1.362335, 1.880264, 7.571799], [1.565812, 10.020483, 1.464582], [1.513877, 9.958215, 4.526226], [1.522686, 9.993584, 7.55735], [1.560357, 10.043154, 10.626144], [4.334789, 1.073394, -0.097982], [4.34071, 1.096783, 3.003856], [4.33982, 1.100389, 6.034968], [4.346173, 1.094582, 9.108117], [-1.44623, 10.782992, 3.014001], [-1.459147, 10.781283, 6.034968], [-1.448992, 10.804399, 9.073281], [-0.042984, 4.754076, 1.515906], [-0.02691, 4.808947, 4.526226], [-0.029593, 4.819538, 7.548401], [2.845696, 6.893072, 1.525018], [2.86665, 6.941329, 4.526226], [2.864364, 6.931202, 7.549832], [2.867105, 6.992595, 10.516201], [0.163287, 1.825331, 12.144854], [0.143989, 1.761443, 15.250768], [0.14622, 1.820689, 18.369921], [2.740197, 1.867595, 12.099498], [2.715573, 1.814345, 15.250768], [2.729192, 1.84743, 18.38926], [2.747531, 2.049048, -0.056418], [0.033037, 5.690287, 12.12087], [0.07597, 5.748991, 15.250768], [0.00032, 5.68504, 18.407513], [2.824165, 6.112276, 12.140865], [2.820641, 6.089855, 15.250768], [2.766908, 6.075771, 18.348046], [2.8108, 5.889371, -0.042185], [0.185724, 9.961501, 12.184399], [0.204861, 10.014529, 15.250768], [0.200551, 9.979706, 18.369697], [2.712908, 9.992795, 12.205209], [2.662192, 10.055566, 15.250768], [2.675365, 10.043842, 18.353333], [2.70711, 9.993658, -0.118489], [4.317711, 0.104992, 10.661369], [4.326882, 0.112215, 13.692457], [4.322047, 0.115215, 16.81396], [4.322903, 0.074837, 19.853711], [1.491309, 3.659261, 13.674488], [1.463205, 3.647096, 16.81396], [1.537805, 3.727979, 20.034408], [4.194116, 3.929003, 10.356216], [4.278196, 3.804079, 13.670817], [4.279476, 3.832485, 16.81396], [4.152028, 3.90053, 20.148473], [-1.396189, 8.019121, 13.677016], [-1.407659, 8.035448, 16.81396], [-1.449494, 7.957645, 19.935615], [1.341864, 8.033345, 10.485692], [1.380371, 8.163959, 13.679694], [1.401775, 8.182485, 16.81396], [1.388097, 8.11927, 19.937692], [-1.43873, 11.816681, 13.695303], [-1.45242, 11.78648, 16.81396], [-1.421446, 11.848444, 19.912791], [2.980554, 4.007054, 12.061121], [2.934573, 3.94813, 15.250768], [2.965646, 3.979306, 18.424488], [-0.088671, 7.810373, 12.078201], [-0.05632, 7.874935, 15.250768], [-0.069221, 7.819006, 18.388207], [-0.115999, 7.82605, 0.014281], [1.357262, 1.82374, 10.633161], [1.282927, 1.770079, 13.715918], [1.270073, 1.735952, 16.81396], [1.343483, 1.819388, 19.885306], [1.543848, 10.104149, 13.709131], [1.559775, 10.130296, 16.81396], [1.54727, 10.072605, 19.881165], [4.345067, 1.033112, 12.17287], [4.32113, 0.985784, 15.250768], [4.336334, 1.009826, 18.348506], [-1.449373, 10.848428, 12.147101], [-1.464793, 10.834255, 15.250768], [-1.454984, 10.827064, 18.377952], [-1.456215, 10.843128, -0.066978], [0.002598, 4.775236, 10.51091], [0.015857, 4.746742, 13.695389], [0.012615, 4.767704, 16.81396], [-0.023172, 4.701516, 19.986404], [2.859064, 7.090718, 13.697483], [2.864292, 7.077626, 16.81396], [2.830428, 6.975594, 19.961128]]}}, "run_times": ["r²SCAN relaxation of a strained layer in the DFT code, 2 runs (20 atoms): 35 to 49 s each on 16 vCPUs (AMD EPYC).", "r²SCAN bands and permittivity of a strained layer in the DFT code, 2 runs (20 atoms): 88 to 200 s each on 16 vCPUs (AMD EPYC, Intel Xeon).", "r²SCAN, HSE06, dielectric-dependent hybrid and spin–orbit levels of a strained layer in the DFT code, 2 runs (20 atoms): 144 to 202 s each on 16 vCPUs (AMD EPYC, Intel Xeon).", "r²SCAN relaxation of the superlattice (140 atoms): 95 s on 16 vCPUs (AMD EPYC)."]}